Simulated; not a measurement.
{"formula": "SiS2", "space_group": "Ibam", "property": "relaxed structure and ground state", "method": {"name": "optB88-vdW", "program": "VASP 6.6.1", "in_general": "The crystal is relaxed with density functional theory in VASP, a plane-wave PAW code, using optB88-vdW, a nonlocal van der Waals functional, with spin. DFT starts from a learned potential's guess (PET-MAD or PET-OMat) where that lies near the starting structure, and from the starting structure too where the guess goes far. A few collinear magnetic orders are tried wherever a moment survives, and the relaxation keeps the starting symmetry unless such an order lowers it. All this is at 0 K, for perfectly ordered crystals, without zero-point energy, spin–orbit coupling or a Hubbard U. VASP gives the energies, forces and stresses, and our own optimiser moves the atoms and the cell, with the stress corrected for the finite cutoff."}, "values": {"volume_Å3_per_atom": 24.49, "density_g_per_cm3": 2.08, "formation_energy_eV_per_atom": -0.663, "band_gap_eV": 2.58, "least_direct_gap_eV": 2.92, "magnetic_order": "none"}, "structure": {"cell": {"a": 5.48, "b": 9.588, "c": 5.594}, "sites": [["Si", "4a", 0, 0, 0.25], ["S", "8j", 0.2145, 0.1188, 0]], "relaxed_in": "optB88-vdW", "starting_structure": "a measured one from the Crystallography Open Database", "before_relaxation": {"space_group": "Ibam", "cell": {"a": 5.6, "b": 9.55, "c": 5.53}, "sites": [["Si", "4a", 0, 0, 0.25], ["S", "8j", 0.208, 0.119, 0]]}}, "measured": ["Measured at an unlisted temperature: a = 5.600 Å, b = 9.550 Å and c = 5.530 Å (Zintl and Loosen, Zeitschrift für Physikalische Chemie, 1935; COD 1010272). Cells that old were often given in kX units, and so may be 0.2% too short. The relaxed volume is 0.6% smaller. In the measured cell, the relaxed fractional coordinates put every atom within 0.04 Å of its measured place."], "notes_on_the_results": {"notes": ["Relaxed SiS₂: space group Ibam, 6 atoms in the primitive cell, 24.49 Å³ per atom, 2.08 g/cm³", "Neighbours: Si has 4 S at 2.15 Å [SiS₄ tetrahedron, angles 99 to 116°]. S has 2 Si at 2.15 Å (81° apart). The shortest Si–Si distance is 2.80 Å.", "The strongest bonds, judged by their lengths, form chains, and the shortest contact between those is S–S at 3.72 Å.", "Formation energy: −0.663 eV per atom, from Si (space group Fd-3m) and orthorhombic S₈ (space group Fddd).", "Magnetism: no moments survive from a start with parallel spins.", "Band gap (optB88-vdW): 2.58 eV, indirect, from a point near k = (0.54, 0, 0) to the zone-boundary point k = (0, 1, 0). The least direct gap is 2.92 eV, at the zone-boundary point k = (0, 1, 0). Here k is in the reciprocal axes of the conventional cell."]}, "run_times": {"this_calculation": ["VASP, optB88-vdW single point (6 atoms, 32 k-points, spin-polarised, light settings): 24 s on 16 vCPUs (AMD EPYC).", "The learned potential PET-OMat, finite-difference Hessian to precondition DFT's relaxation, 3 runs (6 atoms): 8 to 11 s each on 4 vCPUs (AMD EPYC), summing to 29 s.", "VASP, optB88-vdW relaxation, 3 runs (6 atoms): from 47 s (32 k-points, 3 steps) to 86 s (32 k-points, 6 steps) on 16 vCPUs (AMD EPYC), summing to 3.5 min.", "VASP, optB88-vdW single point with band energies (6 atoms, 72 k-points, bands at 83 k-points): 36 s on 16 vCPUs (AMD EPYC).", "Together these used 74 vCPU-minutes."]}}